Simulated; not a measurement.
{"formula": "Y2Hf5Ir3", "space_group": "Cmc2_1", "property": "plasma frequency and Fermi velocity", "method": {"name": "r²SCAN", "program": "The DFT code and BoltzTraP2 26.3.1", "known_error": "In our tests on 28 metals, its plasma frequencies missed the measured ones by 13% in the median and were mostly too high, most of all in the magnets Fe and FeSn, at 1.7 and 2.6 times the measured."}, "notes": ["BoltzTraP2 interpolated the bands from 651 irreducible k-points. The sums over the Fermi surface are at 300 K, without spin–orbit coupling. The plasma frequency is Drude's, unscreened. All electrons are taken to have one mean free path λ, which isn't calculated. Correlations that make electrons heavier are left out."], "values": {"plasma_frequency_eV": 1.92, "rms_fermi_velocity_1e5_m_per_s": 1.94, "resistivity_times_mean_free_path_1e-16_ohm_m2": 27.6, "lowest_plasma_frequency_eV": 1.35, "highest_plasma_frequency_eV": 2.42, "resistivity_times_mean_free_path_along_best_axis_1e-16_ohm_m2": 17.9, "resistivity_times_mean_free_path_along_worst_axis_1e-16_ohm_m2": 54.5}, "structure": {"cell": {"a": 4.526, "b": 27.245, "c": 6.967}, "sites": [["Y", "4a", 0, 0.0227, 0.0017], ["Y", "4a", 0, 0.3269, 0], ["Hf", "4a", 0, 0.0966, 0.6354], ["Hf", "4a", 0, 0.2042, 0.2072], ["Hf", "4a", 0, 0.2102, 0.789], ["Hf", "4a", 0, 0.3728, 0.4935], ["Hf", "4a", 0, 0.4462, 0.847], ["Ir", "4a", 0, 0.1044, 0.2466], ["Ir", "4a", 0, 0.2727, 0.4974], ["Ir", "4a", 0, 0.4507, 0.2279]], "relaxed_in": "r²SCAN", "starting_structure": "a calculated one from the Alexandria database"}, "ground_state": {"method": "r²SCAN", "program": "dft", "energy_above_hull_meV_per_atom": 38, "magnetic_order": "none"}, "notes_on_the_results": {"notes": ["The plasma frequency is 2.42 eV along a, 1.85 along c and 1.35 along b, with a root mean square of 1.92. On their own k-mesh, these sums have 0.81 states per eV and atom at the Fermi level.", "The resistivity times λ is 17.9 × 10⁻¹⁶ Ω m² along a, 29.0 along c and 54.5 along b, with a harmonic mean of 27.6."]}, "run_times": {"this_property": ["r²SCAN single point with band energies, 7 runs (20 atoms, 120 k-points): from 35 s (bands at 43 k-points) to 4.7 min (bands at 320 k-points) on 16 vCPUs (Intel Xeon), summing to 19 min.", "BoltzTraP2, band interpolation and Boltzmann transport, 4 runs (20 atoms, 12 bands): from 3 s (43 irreducible k-points) to 6 s (651 irreducible k-points) on 4 vCPUs (Intel Xeon), summing to 17 s.", "Together these used 5.1 vCPU-hours."]}}